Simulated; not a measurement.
{"formula": "Sc3Pd4Al", "space_group": "I4/mmm", "property": "relaxed structure and formation energy", "method": {"name": "r²SCAN", "program": "dft", "known_error": "On alloys and other crystals with few anions or none in our tests, it missed measured formation enthalpies by 0.05 eV per atom and volumes by 1.5% on average. Its competing phases and elements may have used any of our builds. Put on one zero, their energies agreed within 0.13 meV per atom in nine of ten, but about one magnetic run in fifty ended in another state."}, "notes": ["A learned potential took the relaxation's first steps, and DFT finished it. No distortion of lower symmetry was looked for, except any that an order of spins or orbitals brings, so the crystal may be unstable against one.", "The hull is built from a list of measured and predicted phases of these elements, in the same method. Most of those were relaxed by a learned potential and then loosely by DFT, which in a few left the potential's cell as it was.", "In our tests the cohesive energies of 22 transition metals missed by 0.4 eV per atom on average, and a compound carries its elements' errors in proportion.", "The states at the Fermi level are averaged over about 0.1 eV.", "A label such as Sc1 counts that element's sites, in the structure's order.", "The formation energy is relative to hcp Sc (ferromagnetic in r²SCAN, unlike the real metal; the moments lower that metal by about 40 meV per Sc atom), fcc Pd (ferromagnetic in r²SCAN, unlike the real metal; the moments lower that metal by about 10 meV per Pd atom) and fcc Al.", "Our list of phases has no other structure of this formula, so none was compared."], "structure": {"cell": {"a": 4.569, "c": 12.984}, "sites": [["Sc", "2a", 0, 0, 0], ["Sc", "4e", 0, 0, 0.2562], ["Pd", "8g", 0, 0.5, 0.1208], ["Al", "2b", 0, 0, 0.5]], "relaxed_in": "r²SCAN", "before_relaxation": {"source": "a calculated one from the Alexandria database", "space_group": "I4/mmm", "cell": {"a": 4.585, "c": 13.124}, "sites": [["Sc", "2a", 0, 0, 0], ["Sc", "4e", 0, 0, 0.2554], ["Pd", "8g", 0, 0.5, 0.121], ["Al", "2b", 0, 0, 0.5]]}}, "values": {"formation_energy_eV_per_atom": -0.91, "energy_above_hull_meV_per_atom": 26, "cohesive_energy_eV_per_atom": 4.92, "band_gap_eV": 0.0, "states_at_fermi_level_per_eV_per_atom": 0.53, "unenhanced_sommerfeld_coefficient_mJ_per_K2_per_mol_of_atoms": 1.25, "density_g_per_cm3": 7.2, "volume_Å3_per_atom": 16.94, "magnetic_order": "none", "dimensions_of_bonding": 3, "is_polar": false, "nearest_neighbours_Å": {"Pd–Al": 2.77, "Sc–Pd": 2.77}, "neighbours": {"Sc1": "8 Pd at 2.77 Å, 4 Al at 3.23 Å and 2 Sc at 3.33 Å", "Sc2": "8 Pd (4 at 2.79 and 4 at 2.88 Å), 1 Al at 3.17 Å and 5 Sc (4 at 3.23 and 1 at 3.33 Å)", "Pd": "6 Sc (2 at 2.77, 2 at 2.79 and 2 at 2.88 Å), 2 Al at 2.77 Å and 5 Pd (1 at 3.14 and 4 at 3.23 Å)", "Al": "8 Pd at 2.77 Å and 6 Sc (2 at 3.17 and 4 at 3.23 Å)"}, "lowest_mixture_of_other_formulas": [{"formula": "ScPd", "space_group": "Pm-3m", "share_of_atoms": 0.5, "formation_energy_eV_per_atom": -0.908, "structure_is_from": "the Materials Project"}, {"formula": "ScPd2Al", "space_group": "Fm-3m", "share_of_atoms": 0.5, "formation_energy_eV_per_atom": -0.965, "structure_is_from": "the Materials Project"}], "energy_above_that_mixture_meV_per_atom": 26}, "notes_on_the_results": {"notes": ["The relaxed crystal is itself among the listed phases, one from Alexandria.", "No lower state came from starting with parallel or opposed spins."]}, "run_times": {"relaxation_and_ground_state": ["The learned potential PET-MAD, first guess at the structure, which DFT may not use (8 atoms): 11 s on 4 vCPUs (Intel Xeon).", "r²SCAN single point, 11 runs: from 5 s (8 atoms, 243 k-points, light settings) to 20 s (16 atoms, 128 k-points, spin-polarised, light settings) on 4 vCPUs (AMD EPYC), summing to 2.1 min.", "r²SCAN single point (16 atoms, 128 k-points, spin-polarised, light settings): 8 s on 16 vCPUs (AMD EPYC).", "r²SCAN relaxation (8 atoms, 256 k-points, 5 steps): 12 s on 4 vCPUs (AMD EPYC).", "r²SCAN relaxation (8 atoms, 800 k-points, 4 steps): 10 s on 16 vCPUs (AMD EPYC).", "r²SCAN single point with band energies (8 atoms, 400 k-points, bands at 153 k-points): 26 s on 4 vCPUs (AMD EPYC).", "Together these used 16 vCPU-minutes."]}}